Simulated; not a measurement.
{"formula": "RbMnCl2F", "space_group": "P4/mmm", "property": "altermagnetism and spin splitting", "method": {"name": "r²SCAN+U (U = 1.7 eV on Mn)", "program": "dft", "known_error": "Its classing of a given order agreed with a second analysis for all 137 antiferromagnets in our tests, so it is as sure as the calculated order and structure."}, "notes": ["The remaining notes are on the crystal's structure and ground state.", "In our tests on five chlorides and bromides, the gap in r²SCAN with a U was up to 1.5 eV too narrow. We have tested no fluoride, whose gap may be several eV too narrow.", "r²SCAN+U can choose the wrong magnetic order, or give one to a crystal that really has none."], "structure": {"cell": {"a": 5.211, "c": 4.121}, "sites": [["Rb", "1a", 0, 0, 0], ["Mn", "1d", 0.5, 0.5, 0.5], ["Cl", "2e", 0, 0.5, 0.5], ["F", "1c", 0.5, 0.5, 0]], "relaxed_in": "r²SCAN+U (U = 1.7 eV on Mn)", "starting_structure": "a calculated one from the Alexandria database"}, "values": {"is_altermagnet": false, "largest_spin_moment_within_a_sphere_μB": 4.15}, "ground_state": {"method": "r²SCAN+U", "program": "dft", "energy_above_hull_meV_per_atom": 14, "magnetic_order": "antiferromagnetic"}, "notes_on_the_results": {"notes": ["In the calculated order, spins are opposed in all of the Mn–Mn pairs at 4.12 Å and in all at 5.21 Å. The real crystal's pattern can be another.", "It isn't an altermagnet, since a translation takes one spin's atoms to the other's, which makes the two spins' bands the same at every k-point. None of the orders that were searched is one."]}}